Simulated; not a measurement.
{"material": "amorphous Al₀.₉Hf₀.₁O₁.₃₃N₀.₁₅ on GaN", "family": "amorphous insulators on GaN and silicon carbide", "design": {"channel": "GaN", "host": "Al", "guest": "Hf", "share": 0.1, "nitrogen": 0.1}, "what": "one periodic stack of amorphous Al₀.₉Hf₀.₁O₁.₃₃N₀.₁₅ and GaN(0001), with two interfaces", "formula": "Al46Ga120Hf5H18N128O76", "method": "Quenched from the melt with the learned potential PET-MAD, and partly relaxed in r²SCAN with the channel's inner planes held. The barriers use this stack's line-up, HSE06 edges for the channel, and dielectric-dependent PBE0 edges for the vibrating glass. The channel is two mirrored halves, whose backs are capped with hydrogen and face each other across a gap.", "check_against_measurements": {"summary": "Barriers for holes were compared with 18 photoemission values from three groups, mostly of simple oxides on GaN. A change of insulator within one group's values was 0.63 eV off, against 1.03 eV for predicting no change, but among the metal oxides alone it was hardly better than predicting no change. Barriers for electrons failed the same check (1.6 eV off, no better than no change), and oxynitrides, the interface's own dipole and the other properties are unchecked.", "properties": {"barrier for holes": {"bar": "missed, with an error in a change of 0.63 eV, where 0.5 was allowed and predicting no change gives 1.03", "least_change_taken_as_resolved": "0.65 eV"}}, "failed": {"barrier for electrons": "an error in a change of 1.63 eV, against a bar of 0.50 and 1.60 for predicting no change"}}, "known_limit": "Against 12 measured cases on GaN and SiC, ten of this method's conduction edges were within about 0.8 eV, as often high as low. MgO's was about 3 eV too low, and that of an oxide of Al and Ti 1.5 eV too high. So a change in the barrier for electrons between insulators was no better than predicting none.", "caveats": ["By our own rule, a cell is partly crystallised if its cations' strongest Bragg peak is over half a perfect crystal's. Glassy ones have 0.15 to 0.4 of it, and some lie between.", "The hybrid's gaps of these glasses can miss those of real films by about 2 eV either way. Silica's is 9.9 eV against a measured 8.9 (Afanas'ev and Stesmans, 2000), and MgO's barriers on GaN are 2.3 eV for holes and 0.1 for electrons, against a measured 1.2 and 2.8 (Supardan and colleagues, 2019)."], "against_photoemission": "This very pair wasn't compared. In the check's Al₂O₃ on GaN, the insulator's conduction edge over the channel's valence edge is 0.13 eV above the median of 3 series of measurements (whose values span 0.8 eV), and the barrier for holes is within 0.1 eV of the median of 2 series of measurements (whose values span 0.8 eV). Nitrogen moves the valence edge, and this design may miss by another amount.", "quench_ps": 13.8, "partly_crystallised": false, "strongest_bragg_peak_of_the_cations": 0.213, "barriers_ev": {"electrons": 1.871, "holes": 1.388}, "r2scan_gap_at_one_k_point_ev": 1.952, "largest_force_left_ev_angstrom": 0.043, "structure_from_learned_potential": {"lattice_angstrom": [[9.567, 5.524, 0.0], [-9.567, 5.524, 0.0], [0.0, 0.0, 45.465]], "sites_fractional": [["Ga", 0.9953, 0.5036, 0.6181], ["Ga", 0.1647, 0.8289, 0.6188], ["Ga", 0.0098, 0.005, 0.6145], ["Ga", 0.1682, 0.3357, 0.6217], ["Ga", 0.3375, 0.6671, 0.6163], ["Ga", 0.3407, 0.1749, 0.6201], ["Ga", 0.5074, 0.5012, 0.616], ["Ga", 0.6695, 0.8357, 0.6142], ["Ga", 0.5043, 0.9999, 0.6154], ["Ga", 0.667, 0.332, 0.62], ["Ga", 0.8295, 0.6708, 0.615], ["Ga", 0.8341, 0.1648, 0.617], ["N", 0.1669, 0.6647, 0.6035], ["N", 0.3325, 0.9997, 0.6055], ["N", 0.1741, 0.1751, 0.6038], ["N", 0.334, 0.4973, 0.6043], ["N", 0.501, 0.8329, 0.6018], ["N", 0.5045, 0.3316, 0.6025], ["N", 0.667, 0.6708, 0.6008], ["N", 0.8405, 0.0035, 0.602], ["N", 0.6707, 0.1679, 0.6027], ["N", 0.8291, 0.5014, 0.6033], ["N", 0.0048, 0.835, 0.6024], ["N", 0.0014, 0.3369, 0.6056], ["Ga", 0.1664, 0.6665, 0.5604], ["Ga", 0.3325, 0.0003, 0.5612], ["Ga", 0.1691, 0.1694, 0.5607], ["Ga", 0.3329, 0.4987, 0.5608], ["Ga", 0.4998, 0.833, 0.5593], ["Ga", 0.5008, 0.3323, 0.5604], ["Ga", 0.6664, 0.6666, 0.5589], ["Ga", 0.8345, 0.001, 0.5594], ["Ga", 0.6676, 0.1678, 0.5601], ["Ga", 0.8319, 0.4991, 0.5604], ["Ga", 0.0011, 0.8335, 0.5597], ["Ga", 0.001, 0.3341, 0.5612], ["N", 0.0, 0.5, 0.5459], ["N", 0.1667, 0.8333, 0.5459], ["N", 0.0, 0.0, 0.5459], ["N", 0.1667, 0.3333, 0.5459], ["N", 0.3333, 0.6667, 0.5459], ["N", 0.3333, 0.1667, 0.5459], ["N", 0.5, 0.5, 0.5459], ["N", 0.6667, 0.8333, 0.5459], ["N", 0.5, 0.0, 0.5459], ["N", 0.6667, 0.3333, 0.5459], ["N", 0.8333, 0.6667, 0.5459], ["N", 0.8333, 0.1667, 0.5459], ["Ga", 0.0, 0.5, 0.5029], ["Ga", 0.1667, 0.8333, 0.5029], ["Ga", 0.0, 0.0, 0.5029], ["Ga", 0.1667, 0.3333, 0.5029], ["Ga", 0.3333, 0.6667, 0.5029], ["Ga", 0.3333, 0.1667, 0.5029], ["Ga", 0.5, 0.5, 0.5029], ["Ga", 0.6667, 0.8333, 0.5029], ["Ga", 0.5, 0.0, 0.5029], ["Ga", 0.6667, 0.3333, 0.5029], ["Ga", 0.8333, 0.6667, 0.5029], ["Ga", 0.8333, 0.1667, 0.5029], ["N", 0.1667, 0.6667, 0.4888], ["N", 0.3333, 1.0, 0.4888], ["N", 0.1667, 0.1667, 0.4888], ["N", 0.3333, 0.5, 0.4888], ["N", 0.5, 0.8333, 0.4888], ["N", 0.5, 0.3333, 0.4888], ["N", 0.6667, 0.6667, 0.4888], ["N", 0.8333, 1.0, 0.4888], ["N", 0.6667, 0.1667, 0.4888], ["N", 0.8333, 0.5, 0.4888], ["N", 0.0, 0.8333, 0.4888], ["N", 1.0, 0.3333, 0.4888], ["Ga", 0.1667, 0.6667, 0.4458], ["Ga", 0.3333, 1.0, 0.4458], ["Ga", 0.1667, 0.1667, 0.4458], ["Ga", 0.3333, 0.5, 0.4458], ["Ga", 0.5, 0.8333, 0.4458], ["Ga", 0.5, 0.3333, 0.4458], ["Ga", 0.6667, 0.6667, 0.4458], ["Ga", 0.8333, 1.0, 0.4458], ["Ga", 0.6667, 0.1667, 0.4458], ["Ga", 0.8333, 0.5, 0.4458], ["Ga", 0.0, 0.8333, 0.4458], ["Ga", 1.0, 0.3333, 0.4458], ["N", 0.0, 0.5, 0.4317], ["N", 0.1667, 0.8333, 0.4317], ["N", 0.0, 0.0, 0.4317], ["N", 0.1667, 0.3333, 0.4317], ["N", 0.3333, 0.6667, 0.4317], ["N", 0.3333, 0.1667, 0.4317], ["N", 0.5, 0.5, 0.4317], ["N", 0.6667, 0.8333, 0.4317], ["N", 0.5, 0.0, 0.4317], ["N", 0.6667, 0.3333, 0.4317], ["N", 0.8333, 0.6667, 0.4317], ["N", 0.8333, 0.1667, 0.4317], ["Ga", 0.0, 0.5, 0.3886], ["Ga", 0.1667, 0.8333, 0.3886], ["Ga", 0.0, 0.0, 0.3886], ["Ga", 0.1667, 0.3333, 0.3886], ["Ga", 0.3333, 0.6667, 0.3886], ["Ga", 0.3333, 0.1667, 0.3886], ["Ga", 0.5, 0.5, 0.3886], ["Ga", 0.6667, 0.8333, 0.3886], ["Ga", 0.5, 0.0, 0.3886], ["Ga", 0.6667, 0.3333, 0.3886], ["Ga", 0.8333, 0.6667, 0.3886], ["Ga", 0.8333, 0.1667, 0.3886], ["N", 0.1667, 0.6667, 0.3746], ["N", 0.3333, 1.0, 0.3746], ["N", 0.1667, 0.1667, 0.3746], ["N", 0.3333, 0.5, 0.3746], ["N", 0.5, 0.8333, 0.3746], ["N", 0.5, 0.3333, 0.3746], ["N", 0.6667, 0.6667, 0.3746], ["N", 0.8333, 1.0, 0.3746], ["N", 0.6667, 0.1667, 0.3746], ["N", 0.8333, 0.5, 0.3746], ["N", 0.0, 0.8333, 0.3746], ["N", 1.0, 0.3333, 0.3746], ["H", 0.3333, 1.0, 0.3521], ["H", 0.1667, 0.1667, 0.3521], ["H", 0.3333, 0.5, 0.3521], ["H", 0.5, 0.8333, 0.3521], ["H", 0.6667, 0.6667, 0.3521], ["H", 0.6667, 0.1667, 0.3521], ["H", 0.8333, 0.5, 0.3521], ["H", 0.0, 0.8333, 0.3521], ["H", 1.0, 0.3333, 0.3521], ["Ga", 0.9958, 0.4966, 1.0], ["Ga", 0.1724, 0.8337, 0.0012], ["Ga", 0.0083, 0.9983, 0.0007], ["Ga", 0.1621, 0.3285, 0.0002], ["Ga", 0.3406, 0.6664, 0.9983], ["Ga", 0.3349, 0.1696, 0.0009], ["Ga", 0.5035, 0.5031, 0.0024], ["Ga", 0.6713, 0.8354, 0.0009], ["Ga", 0.5049, 0.0009, 0.0002], ["Ga", 0.6685, 0.3349, 0.9999], ["Ga", 0.8399, 0.6675, 0.0014], ["Ga", 0.8376, 0.1721, 0.9984], ["N", 0.1702, 0.6637, 0.0123], ["N", 0.3389, 0.0031, 0.0133], ["N", 0.1697, 0.1669, 0.0151], ["N", 0.3316, 0.497, 0.0135], ["N", 0.5028, 0.8341, 0.0144], ["N", 0.5019, 0.3343, 0.0145], ["N", 0.6718, 0.6703, 0.0146], ["N", 0.8403, 0.0035, 0.0124], ["N", 0.6685, 0.1675, 0.0138], ["N", 0.8317, 0.4979, 0.0153], ["N", 0.0077, 0.8346, 0.016], ["N", 1.0, 0.3326, 0.0148], ["Ga", 0.1669, 0.6655, 0.0564], ["Ga", 0.3343, 0.0007, 0.0571], ["Ga", 0.167, 0.1668, 0.0575], ["Ga", 0.3323, 0.4993, 0.0569], ["Ga", 0.5, 0.8331, 0.0572], ["Ga", 0.5006, 0.3333, 0.0574], ["Ga", 0.668, 0.6676, 0.0575], ["Ga", 0.8348, 0.0014, 0.0564], ["Ga", 0.6673, 0.1672, 0.0568], ["Ga", 0.833, 0.4994, 0.0575], ["Ga", 0.001, 0.8337, 0.0579], ["Ga", 0.9996, 0.3329, 0.0572], ["N", 0.0, 0.5, 0.0712], ["N", 0.1667, 0.8333, 0.0712], ["N", 0.0, 0.0, 0.0712], ["N", 0.1667, 0.3333, 0.0712], ["N", 0.3333, 0.6667, 0.0712], ["N", 0.3333, 0.1667, 0.0712], ["N", 0.5, 0.5, 0.0712], ["N", 0.6667, 0.8333, 0.0712], ["N", 0.5, 0.0, 0.0712], ["N", 0.6667, 0.3333, 0.0712], ["N", 0.8333, 0.6667, 0.0712], ["N", 0.8333, 0.1667, 0.0712], ["Ga", 0.0, 0.5, 0.1142], ["Ga", 0.1667, 0.8333, 0.1142], ["Ga", 0.0, 0.0, 0.1142], ["Ga", 0.1667, 0.3333, 0.1142], ["Ga", 0.3333, 0.6667, 0.1142], ["Ga", 0.3333, 0.1667, 0.1142], ["Ga", 0.5, 0.5, 0.1142], ["Ga", 0.6667, 0.8333, 0.1142], ["Ga", 0.5, 0.0, 0.1142], ["Ga", 0.6667, 0.3333, 0.1142], ["Ga", 0.8333, 0.6667, 0.1142], ["Ga", 0.8333, 0.1667, 0.1142], ["N", 0.1667, 0.6667, 0.1283], ["N", 0.3333, 1.0, 0.1283], ["N", 0.1667, 0.1667, 0.1283], ["N", 0.3333, 0.5, 0.1283], ["N", 0.5, 0.8333, 0.1283], ["N", 0.5, 0.3333, 0.1283], ["N", 0.6667, 0.6667, 0.1283], ["N", 0.8333, 1.0, 0.1283], ["N", 0.6667, 0.1667, 0.1283], ["N", 0.8333, 0.5, 0.1283], ["N", 0.0, 0.8333, 0.1283], ["N", 1.0, 0.3333, 0.1283], ["Ga", 0.1667, 0.6667, 0.1714], ["Ga", 0.3333, 1.0, 0.1714], ["Ga", 0.1667, 0.1667, 0.1714], ["Ga", 0.3333, 0.5, 0.1714], ["Ga", 0.5, 0.8333, 0.1714], ["Ga", 0.5, 0.3333, 0.1714], ["Ga", 0.6667, 0.6667, 0.1714], ["Ga", 0.8333, 1.0, 0.1714], ["Ga", 0.6667, 0.1667, 0.1714], ["Ga", 0.8333, 0.5, 0.1714], ["Ga", 0.0, 0.8333, 0.1714], ["Ga", 1.0, 0.3333, 0.1714], ["N", 0.0, 0.5, 0.1855], ["N", 0.1667, 0.8333, 0.1855], ["N", 0.0, 0.0, 0.1855], ["N", 0.1667, 0.3333, 0.1855], ["N", 0.3333, 0.6667, 0.1855], ["N", 0.3333, 0.1667, 0.1855], ["N", 0.5, 0.5, 0.1855], ["N", 0.6667, 0.8333, 0.1855], ["N", 0.5, 0.0, 0.1855], ["N", 0.6667, 0.3333, 0.1855], ["N", 0.8333, 0.6667, 0.1855], ["N", 0.8333, 0.1667, 0.1855], ["Ga", 0.0, 0.5, 0.2285], ["Ga", 0.1667, 0.8333, 0.2285], ["Ga", 0.0, 0.0, 0.2285], ["Ga", 0.1667, 0.3333, 0.2285], ["Ga", 0.3333, 0.6667, 0.2285], ["Ga", 0.3333, 0.1667, 0.2285], ["Ga", 0.5, 0.5, 0.2285], ["Ga", 0.6667, 0.8333, 0.2285], ["Ga", 0.5, 0.0, 0.2285], ["Ga", 0.6667, 0.3333, 0.2285], ["Ga", 0.8333, 0.6667, 0.2285], ["Ga", 0.8333, 0.1667, 0.2285], ["N", 0.1667, 0.6667, 0.2426], ["N", 0.3333, 1.0, 0.2426], ["N", 0.1667, 0.1667, 0.2426], ["N", 0.3333, 0.5, 0.2426], ["N", 0.5, 0.8333, 0.2426], ["N", 0.5, 0.3333, 0.2426], ["N", 0.6667, 0.6667, 0.2426], ["N", 0.8333, 1.0, 0.2426], ["N", 0.6667, 0.1667, 0.2426], ["N", 0.8333, 0.5, 0.2426], ["N", 0.0, 0.8333, 0.2426], ["N", 1.0, 0.3333, 0.2426], ["H", 0.3333, 1.0, 0.265], ["H", 0.1667, 0.1667, 0.265], ["H", 0.3333, 0.5, 0.265], ["H", 0.5, 0.8333, 0.265], ["H", 0.6667, 0.6667, 0.265], ["H", 0.6667, 0.1667, 0.265], ["H", 0.8333, 0.5, 0.265], ["H", 0.0, 0.8333, 0.265], ["H", 1.0, 0.3333, 0.265], ["Al", 0.1653, 0.1532, 0.9427], ["Al", 0.4712, 0.5286, 0.7371], ["N", 0.0569, 0.5966, 0.8695], ["Hf", 0.8579, 0.8864, 0.679], ["O", 0.3313, 0.6781, 0.8399], ["O", 0.832, 0.1424, 0.659], ["Al", 0.9565, 0.6713, 0.6751], ["Al", 0.8864, 0.3134, 0.7445], ["O", 0.954, 0.5149, 0.6582], ["O", 0.7146, 0.9805, 0.9078], ["O", 0.3686, 0.0455, 0.9078], ["O", 0.2266, 0.875, 0.8507], ["O", 0.3382, 0.9241, 0.6973], ["Hf", 0.7517, 0.074, 0.8047], ["Al", 0.0379, 0.4425, 0.7983], ["O", 0.9443, 0.4402, 0.9626], ["Al", 0.473, 0.3822, 0.6784], ["Al", 0.0278, 0.818, 0.947], ["O", 0.5037, 0.9817, 0.9575], ["O", 0.6377, 0.3247, 0.9588], ["O", 0.6382, 0.5639, 0.7527], ["Al", 0.6653, 0.9911, 0.9443], ["Al", 0.62, 0.5667, 0.7944], ["O", 0.2069, 0.6043, 0.7026], ["O", 0.1957, 0.8448, 0.959], ["O", 0.3675, 0.3685, 0.7558], ["O", 0.8918, 0.9038, 0.8627], ["O", 0.2882, 0.9019, 0.7956], ["O", 0.789, 0.1548, 0.9582], ["O", 0.8581, 0.3254, 0.8053], ["O", 0.8025, 0.1384, 0.7569], ["O", 0.5958, 0.3967, 0.8056], ["O", 0.7204, 0.9109, 0.7068], ["N", 0.1582, 0.3307, 0.666], ["Al", 0.5559, 0.6643, 0.9405], ["O", 0.5957, 0.1359, 0.7952], ["Al", 0.8213, 0.3941, 0.6819], ["O", 0.6952, 0.8659, 0.6543], ["O", 0.5064, 0.8999, 0.7567], ["O", 0.3378, 0.2003, 0.9595], ["Al", 0.2767, 0.5183, 0.6823], ["O", 0.0564, 0.4278, 0.7594], ["Al", 0.9439, 0.6478, 0.8869], ["O", 0.1356, 0.7759, 0.6598], ["Al", 0.1773, 0.694, 0.8405], ["O", 0.9967, 0.8074, 0.9089], ["O", 0.6101, 0.7447, 0.8589], ["Hf", 0.8621, 0.9075, 0.9034], ["Al", 0.4495, 0.0012, 0.7769], ["O", 0.3882, 0.6722, 0.959], ["O", 0.4325, 0.5932, 0.9099], ["O", 0.0946, 0.6256, 0.8051], ["O", 0.528, 0.9948, 0.6557], ["N", 0.2559, 0.1608, 0.8155], ["Al", 0.7589, 0.7457, 0.8479], ["O", 0.9357, 0.057, 0.8053], ["O", 0.0054, 0.0942, 0.9187], ["Al", 0.6685, 0.9937, 0.6758], ["Al", 0.3776, 0.2333, 0.7379], ["Al", 0.3459, 0.919, 0.88], ["O", 0.0434, 0.8674, 0.8022], ["O", 0.8332, 0.5348, 0.7039], ["Al", 0.5094, 0.8093, 0.8459], ["O", 0.0334, 0.0187, 0.6562], ["O", 0.4163, 0.4228, 0.8508], ["Al", 0.0763, 0.2967, 0.9244], ["Al", 0.2107, 0.9796, 0.8194], ["O", 0.555, 0.5145, 0.6539], ["Al", 0.1195, 0.1983, 0.8029], ["Al", 0.4272, 0.2865, 0.8314], ["Al", 0.7727, 0.5232, 0.7406], ["O", 0.5227, 0.5102, 0.9616], ["O", 0.7692, 0.7193, 0.8094], ["Al", 0.9844, 0.8017, 0.7384], ["O", 0.9396, 0.3045, 0.9031], ["Al", 0.179, 0.1552, 0.6781], ["O", 0.7603, 0.3705, 0.7556], ["Al", 0.2639, 0.7533, 0.6807], ["Al", 0.6995, 0.3176, 0.7932], ["Al", 0.3609, 0.4223, 0.89], ["Al", 0.52, 0.7633, 0.7803], ["Al", 0.2685, 0.9729, 0.7257], ["O", 0.3881, 0.6077, 0.7555], ["N", 0.6605, 0.2985, 0.6612], ["O", 0.4707, 0.1906, 0.855], ["O", 0.9051, 0.3232, 0.7049], ["Al", 0.6798, 0.0747, 0.8797], ["O", 0.7108, 0.8718, 0.772], ["O", 0.8871, 0.6847, 0.9637], ["O", 0.0632, 0.985, 0.9617], ["N", 0.3527, 0.1989, 0.6621], ["Al", 0.881, 0.8853, 0.7892], ["O", 0.3165, 0.7948, 0.9107], ["Al", 0.0815, 0.4612, 0.8847], ["O", 0.405, 0.0936, 0.7501], ["O", 0.1081, 0.2633, 0.9623], ["Al", 0.1025, 0.7633, 0.7828], ["O", 0.5061, 0.9398, 0.8687], ["O", 0.6316, 0.078, 0.7071], ["O", 0.2188, 0.4414, 0.8694], ["O", 0.8484, 0.7187, 0.6547], ["O", 0.4884, 0.6055, 0.8045], ["O", 0.3411, 0.6711, 0.6571], ["O", 0.9584, 0.9324, 0.7525], ["O", 0.5138, 0.3122, 0.711], ["Al", 0.9778, 0.2418, 0.6824], ["O", 0.6523, 0.1949, 0.9011], ["Hf", 0.5081, 0.1362, 0.6834], ["Al", 0.3486, 0.9272, 0.9373], ["O", 0.9118, 0.6573, 0.7614], ["Al", 0.0631, 0.0983, 0.7365], ["N", 0.178, 0.3971, 0.8071], ["O", 0.1122, 0.224, 0.7632], ["O", 0.6624, 0.8396, 0.9594], ["O", 0.786, 0.6231, 0.8681], ["O", 0.4065, 0.4856, 0.7006], ["Al", 0.3108, 0.6386, 0.924], ["Al", 0.6866, 0.5443, 0.9009], ["Al", 0.4969, 0.3503, 0.946], ["O", 0.8243, 0.5088, 0.9114], ["Hf", 0.8102, 0.3401, 0.9325], ["O", 0.5594, 0.8873, 0.8112], ["O", 0.9876, 0.1103, 0.7031], ["O", 0.1519, 0.4907, 0.9217], ["N", 0.2152, 0.1065, 0.7175], ["N", 0.517, 0.3803, 0.906], ["Al", 0.6757, 0.9842, 0.7378], ["O", 0.7054, 0.6989, 0.9181], ["O", 0.2394, 0.2943, 0.915], ["Al", 0.2281, 0.4201, 0.7662], ["Al", 0.5059, 0.2161, 0.8917], ["Al", 0.3215, 0.5044, 0.8339], ["O", 0.7659, 0.1052, 0.8467], ["O", 0.1513, 0.8288, 0.7457], ["O", 0.961, 0.8031, 0.7016]]}, "structure_after_r2scan": {"lattice_angstrom": [[9.567, 5.524, 0.0], [-9.567, 5.524, 0.0], [0.0, 0.0, 45.465]], "sites_fractional": [["Ga", 0.9916, 0.5026, 0.618], ["Ga", 0.1613, 0.8274, 0.6186], ["Ga", 0.0063, 0.0035, 0.6145], ["Ga", 0.1645, 0.3347, 0.6214], ["Ga", 0.3345, 0.666, 0.6162], ["Ga", 0.3368, 0.174, 0.6201], ["Ga", 0.5045, 0.5001, 0.6159], ["Ga", 0.6665, 0.8346, 0.6142], ["Ga", 0.5013, 0.9989, 0.6154], ["Ga", 0.6629, 0.3301, 0.6199], ["Ga", 0.8266, 0.67, 0.6149], ["Ga", 0.8308, 0.1634, 0.617], ["N", 0.1637, 0.6634, 0.6035], ["N", 0.3296, 0.9986, 0.6055], ["N", 0.1704, 0.1739, 0.6037], ["N", 0.3314, 0.4967, 0.6042], ["N", 0.4983, 0.8321, 0.6017], ["N", 0.5012, 0.3306, 0.6024], ["N", 0.6642, 0.6698, 0.6008], ["N", 0.8378, 0.0025, 0.6019], ["N", 0.6679, 0.1666, 0.6026], ["N", 0.8261, 0.5005, 0.6032], ["N", 0.0021, 0.8342, 0.6023], ["N", 0.9979, 0.3359, 0.6055], ["Ga", 0.1659, 0.6662, 0.5604], ["Ga", 0.3321, 0.0002, 0.5612], ["Ga", 0.1687, 0.1693, 0.5607], ["Ga", 0.3326, 0.4986, 0.5608], ["Ga", 0.4995, 0.8331, 0.5593], ["Ga", 0.5006, 0.3323, 0.5604], ["Ga", 0.6662, 0.6667, 0.5589], ["Ga", 0.8343, 0.0009, 0.5594], ["Ga", 0.6673, 0.1677, 0.5601], ["Ga", 0.8314, 0.499, 0.5604], ["Ga", 0.0009, 0.8334, 0.5597], ["Ga", 0.0006, 0.334, 0.5612], ["N", 0.0, 0.5, 0.5459], ["N", 0.1667, 0.8333, 0.5459], ["N", 0.0, 0.0, 0.5459], ["N", 0.1667, 0.3333, 0.5459], ["N", 0.3333, 0.6667, 0.5459], ["N", 0.3333, 0.1667, 0.5459], ["N", 0.5, 0.5, 0.5459], ["N", 0.6667, 0.8333, 0.5459], ["N", 0.5, 0.0, 0.5459], ["N", 0.6667, 0.3333, 0.5459], ["N", 0.8333, 0.6667, 0.5459], ["N", 0.8333, 0.1667, 0.5459], ["Ga", 0.0, 0.5, 0.5029], ["Ga", 0.1667, 0.8333, 0.5029], ["Ga", 0.0, 0.0, 0.5029], ["Ga", 0.1667, 0.3333, 0.5029], ["Ga", 0.3333, 0.6667, 0.5029], ["Ga", 0.3333, 0.1667, 0.5029], ["Ga", 0.5, 0.5, 0.5029], ["Ga", 0.6667, 0.8333, 0.5029], ["Ga", 0.5, 0.0, 0.5029], ["Ga", 0.6667, 0.3333, 0.5029], ["Ga", 0.8333, 0.6667, 0.5029], ["Ga", 0.8333, 0.1667, 0.5029], ["N", 0.1667, 0.6667, 0.4888], ["N", 0.3333, 1.0, 0.4888], ["N", 0.1667, 0.1667, 0.4888], ["N", 0.3333, 0.5, 0.4888], ["N", 0.5, 0.8333, 0.4888], ["N", 0.5, 0.3333, 0.4888], ["N", 0.6667, 0.6667, 0.4888], ["N", 0.8333, 1.0, 0.4888], ["N", 0.6667, 0.1667, 0.4888], ["N", 0.8333, 0.5, 0.4888], ["N", 0.0, 0.8333, 0.4888], ["N", 1.0, 0.3333, 0.4888], ["Ga", 0.1667, 0.6667, 0.4458], ["Ga", 0.3333, 1.0, 0.4458], ["Ga", 0.1667, 0.1667, 0.4458], ["Ga", 0.3333, 0.5, 0.4458], ["Ga", 0.5, 0.8333, 0.4458], ["Ga", 0.5, 0.3333, 0.4458], ["Ga", 0.6667, 0.6667, 0.4458], ["Ga", 0.8333, 1.0, 0.4458], ["Ga", 0.6667, 0.1667, 0.4458], ["Ga", 0.8333, 0.5, 0.4458], ["Ga", 0.0, 0.8333, 0.4458], ["Ga", 1.0, 0.3333, 0.4458], ["N", 0.0, 0.5, 0.4317], ["N", 0.1667, 0.8333, 0.4317], ["N", 0.0, 0.0, 0.4317], ["N", 0.1667, 0.3333, 0.4317], ["N", 0.3333, 0.6667, 0.4317], ["N", 0.3333, 0.1667, 0.4317], ["N", 0.5, 0.5, 0.4317], ["N", 0.6667, 0.8333, 0.4317], ["N", 0.5, 0.0, 0.4317], ["N", 0.6667, 0.3333, 0.4317], ["N", 0.8333, 0.6667, 0.4317], ["N", 0.8333, 0.1667, 0.4317], ["Ga", 0.0, 0.5, 0.3886], ["Ga", 0.1667, 0.8333, 0.3886], ["Ga", 0.0, 0.0, 0.3886], ["Ga", 0.1667, 0.3333, 0.3886], ["Ga", 0.3333, 0.6667, 0.3886], ["Ga", 0.3333, 0.1667, 0.3886], ["Ga", 0.5, 0.5, 0.3886], ["Ga", 0.6667, 0.8333, 0.3886], ["Ga", 0.5, 0.0, 0.3886], ["Ga", 0.6667, 0.3333, 0.3886], ["Ga", 0.8333, 0.6667, 0.3886], ["Ga", 0.8333, 0.1667, 0.3886], ["N", 0.1667, 0.6667, 0.3746], ["N", 0.3333, 1.0, 0.3746], ["N", 0.1667, 0.1667, 0.3746], ["N", 0.3333, 0.5, 0.3746], ["N", 0.5, 0.8333, 0.3746], ["N", 0.5, 0.3333, 0.3746], ["N", 0.6667, 0.6667, 0.3746], ["N", 0.8333, 1.0, 0.3746], ["N", 0.6667, 0.1667, 0.3746], ["N", 0.8333, 0.5, 0.3746], ["N", 0.0, 0.8333, 0.3746], ["N", 1.0, 0.3333, 0.3746], ["H", 0.3333, 1.0, 0.3521], ["H", 0.1667, 0.1667, 0.3521], ["H", 0.3333, 0.5, 0.3521], ["H", 0.5, 0.8333, 0.3521], ["H", 0.6667, 0.6667, 0.3521], ["H", 0.6667, 0.1667, 0.3521], ["H", 0.8333, 0.5, 0.3521], ["H", 0.0, 0.8333, 0.3521], ["H", 1.0, 0.3333, 0.3521], ["Ga", 0.9932, 0.4954, 0.9994], ["Ga", 0.1701, 0.833, 0.001], ["Ga", 0.0065, 0.9977, 0.0005], ["Ga", 0.1595, 0.3276, 1.0], ["Ga", 0.3382, 0.6659, 0.9982], ["Ga", 0.3327, 0.1696, 0.0006], ["Ga", 0.5013, 0.5025, 0.0023], ["Ga", 0.669, 0.8344, 0.0007], ["Ga", 0.5023, 0.0003, 0.0], ["Ga", 0.6661, 0.3342, 0.9997], ["Ga", 0.8374, 0.667, 0.0012], ["Ga", 0.8351, 0.171, 0.998], ["N", 0.1679, 0.6632, 0.0121], ["N", 0.3368, 0.0028, 0.0131], ["N", 0.1676, 0.1663, 0.015], ["N", 0.3296, 0.4965, 0.0134], ["N", 0.5009, 0.8338, 0.0143], ["N", 0.4999, 0.3341, 0.0145], ["N", 0.6695, 0.6697, 0.0145], ["N", 0.8384, 0.0027, 0.0123], ["N", 0.6664, 0.167, 0.0137], ["N", 0.8298, 0.4976, 0.0151], ["N", 0.0062, 0.8341, 0.0159], ["N", 0.9976, 0.3318, 0.0146], ["Ga", 0.1666, 0.6654, 0.0562], ["Ga", 0.3341, 0.0007, 0.0569], ["Ga", 0.1667, 0.1668, 0.0574], ["Ga", 0.3319, 0.4993, 0.0567], ["Ga", 0.4998, 0.8333, 0.0571], ["Ga", 0.5004, 0.3333, 0.0573], ["Ga", 0.6677, 0.6675, 0.0574], ["Ga", 0.8346, 0.0012, 0.0563], ["Ga", 0.667, 0.1671, 0.0567], ["Ga", 0.8328, 0.4994, 0.0573], ["Ga", 0.0008, 0.8336, 0.0578], ["Ga", 0.9993, 0.3328, 0.057], ["N", 0.0, 0.5, 0.0712], ["N", 0.1667, 0.8333, 0.0712], ["N", 0.0, 0.0, 0.0712], ["N", 0.1667, 0.3333, 0.0712], ["N", 0.3333, 0.6667, 0.0712], ["N", 0.3333, 0.1667, 0.0712], ["N", 0.5, 0.5, 0.0712], ["N", 0.6667, 0.8333, 0.0712], ["N", 0.5, 0.0, 0.0712], ["N", 0.6667, 0.3333, 0.0712], ["N", 0.8333, 0.6667, 0.0712], ["N", 0.8333, 0.1667, 0.0712], ["Ga", 0.0, 0.5, 0.1142], ["Ga", 0.1667, 0.8333, 0.1142], ["Ga", 0.0, 0.0, 0.1142], ["Ga", 0.1667, 0.3333, 0.1142], ["Ga", 0.3333, 0.6667, 0.1142], ["Ga", 0.3333, 0.1667, 0.1142], ["Ga", 0.5, 0.5, 0.1142], ["Ga", 0.6667, 0.8333, 0.1142], ["Ga", 0.5, 0.0, 0.1142], ["Ga", 0.6667, 0.3333, 0.1142], ["Ga", 0.8333, 0.6667, 0.1142], ["Ga", 0.8333, 0.1667, 0.1142], ["N", 0.1667, 0.6667, 0.1283], ["N", 0.3333, 1.0, 0.1283], ["N", 0.1667, 0.1667, 0.1283], ["N", 0.3333, 0.5, 0.1283], ["N", 0.5, 0.8333, 0.1283], ["N", 0.5, 0.3333, 0.1283], ["N", 0.6667, 0.6667, 0.1283], ["N", 0.8333, 1.0, 0.1283], ["N", 0.6667, 0.1667, 0.1283], ["N", 0.8333, 0.5, 0.1283], ["N", 0.0, 0.8333, 0.1283], ["N", 1.0, 0.3333, 0.1283], ["Ga", 0.1667, 0.6667, 0.1714], ["Ga", 0.3333, 1.0, 0.1714], ["Ga", 0.1667, 0.1667, 0.1714], ["Ga", 0.3333, 0.5, 0.1714], ["Ga", 0.5, 0.8333, 0.1714], ["Ga", 0.5, 0.3333, 0.1714], ["Ga", 0.6667, 0.6667, 0.1714], ["Ga", 0.8333, 1.0, 0.1714], ["Ga", 0.6667, 0.1667, 0.1714], ["Ga", 0.8333, 0.5, 0.1714], ["Ga", 0.0, 0.8333, 0.1714], ["Ga", 1.0, 0.3333, 0.1714], ["N", 0.0, 0.5, 0.1855], ["N", 0.1667, 0.8333, 0.1855], ["N", 0.0, 0.0, 0.1855], ["N", 0.1667, 0.3333, 0.1855], ["N", 0.3333, 0.6667, 0.1855], ["N", 0.3333, 0.1667, 0.1855], ["N", 0.5, 0.5, 0.1855], ["N", 0.6667, 0.8333, 0.1855], ["N", 0.5, 0.0, 0.1855], ["N", 0.6667, 0.3333, 0.1855], ["N", 0.8333, 0.6667, 0.1855], ["N", 0.8333, 0.1667, 0.1855], ["Ga", 0.0, 0.5, 0.2285], ["Ga", 0.1667, 0.8333, 0.2285], ["Ga", 0.0, 0.0, 0.2285], ["Ga", 0.1667, 0.3333, 0.2285], ["Ga", 0.3333, 0.6667, 0.2285], ["Ga", 0.3333, 0.1667, 0.2285], ["Ga", 0.5, 0.5, 0.2285], ["Ga", 0.6667, 0.8333, 0.2285], ["Ga", 0.5, 0.0, 0.2285], ["Ga", 0.6667, 0.3333, 0.2285], ["Ga", 0.8333, 0.6667, 0.2285], ["Ga", 0.8333, 0.1667, 0.2285], ["N", 0.1667, 0.6667, 0.2426], ["N", 0.3333, 1.0, 0.2426], ["N", 0.1667, 0.1667, 0.2426], ["N", 0.3333, 0.5, 0.2426], ["N", 0.5, 0.8333, 0.2426], ["N", 0.5, 0.3333, 0.2426], ["N", 0.6667, 0.6667, 0.2426], ["N", 0.8333, 1.0, 0.2426], ["N", 0.6667, 0.1667, 0.2426], ["N", 0.8333, 0.5, 0.2426], ["N", 0.0, 0.8333, 0.2426], ["N", 1.0, 0.3333, 0.2426], ["H", 0.3333, 1.0, 0.265], ["H", 0.1667, 0.1667, 0.265], ["H", 0.3333, 0.5, 0.265], ["H", 0.5, 0.8333, 0.265], ["H", 0.6667, 0.6667, 0.265], ["H", 0.6667, 0.1667, 0.265], ["H", 0.8333, 0.5, 0.265], ["H", 0.0, 0.8333, 0.265], ["H", 1.0, 0.3333, 0.265], ["Al", 0.1594, 0.152, 0.9423], ["Al", 0.4583, 0.5231, 0.7373], ["N", 0.0478, 0.5928, 0.8691], ["Hf", 0.8521, 0.8856, 0.6791], ["O", 0.3222, 0.6762, 0.8389], ["O", 0.8258, 0.1416, 0.6588], ["Al", 0.9488, 0.669, 0.6749], ["Al", 0.8735, 0.3074, 0.7444], ["O", 0.9448, 0.5118, 0.658], ["O", 0.7037, 0.9762, 0.9077], ["O", 0.3603, 0.0425, 0.9075], ["O", 0.2163, 0.8715, 0.8505], ["O", 0.3286, 0.9196, 0.697], ["Hf", 0.743, 0.0763, 0.8056], ["Al", 0.0256, 0.4383, 0.7983], ["O", 0.9382, 0.4397, 0.9622], ["Al", 0.4656, 0.3783, 0.6784], ["Al", 0.0222, 0.8173, 0.9466], ["O", 0.4979, 0.9801, 0.9573], ["O", 0.6319, 0.3237, 0.9588], ["O", 0.6252, 0.5578, 0.7527], ["Al", 0.6593, 0.9888, 0.9442], ["Al", 0.6086, 0.5634, 0.7943], ["O", 0.1975, 0.5994, 0.7022], ["O", 0.1897, 0.8426, 0.9587], ["O", 0.3543, 0.3627, 0.7554], ["O", 0.8819, 0.9029, 0.8627], ["O", 0.2774, 0.8981, 0.7953], ["O", 0.7837, 0.1521, 0.9581], ["O", 0.8448, 0.3213, 0.8052], ["O", 0.7907, 0.1334, 0.7572], ["O", 0.5847, 0.3937, 0.8054], ["O", 0.7137, 0.909, 0.7066], ["N", 0.1513, 0.3286, 0.6657], ["Al", 0.5487, 0.6623, 0.9403], ["O", 0.5832, 0.1322, 0.7951], ["Al", 0.8125, 0.3917, 0.6818], ["O", 0.6908, 0.8656, 0.654], ["O", 0.4946, 0.8949, 0.7568], ["O", 0.3329, 0.2017, 0.9593], ["Al", 0.27, 0.5156, 0.6821], ["O", 0.0426, 0.4223, 0.7594], ["Al", 0.9362, 0.6455, 0.8864], ["O", 0.1282, 0.7719, 0.6594], ["Al", 0.1675, 0.6906, 0.8401], ["O", 0.99, 0.8057, 0.9085], ["O", 0.6001, 0.741, 0.8589], ["Hf", 0.8537, 0.9051, 0.9033], ["Al", 0.4384, 0.9971, 0.7765], ["O", 0.3829, 0.6718, 0.9587], ["O", 0.4247, 0.5896, 0.9099], ["O", 0.0839, 0.6217, 0.8048], ["O", 0.5219, 0.9928, 0.6557], ["N", 0.2438, 0.1557, 0.8152], ["Al", 0.7497, 0.7445, 0.8476], ["O", 0.9212, 0.0513, 0.8047], ["O", 0.9952, 0.0917, 0.9191], ["Al", 0.6626, 0.992, 0.6761], ["Al", 0.3679, 0.229, 0.7377], ["Al", 0.3363, 0.9156, 0.8797], ["O", 0.0315, 0.8621, 0.8018], ["O", 0.8224, 0.5319, 0.7037], ["Al", 0.5002, 0.8056, 0.8454], ["O", 0.0267, 0.0172, 0.656], ["O", 0.405, 0.4179, 0.8505], ["Al", 0.0678, 0.293, 0.9243], ["Al", 0.1984, 0.9748, 0.8191], ["O", 0.547, 0.5108, 0.654], ["Al", 0.1073, 0.1935, 0.8027], ["Al", 0.4145, 0.281, 0.8312], ["Al", 0.7596, 0.5178, 0.7404], ["O", 0.5177, 0.5096, 0.9615], ["O", 0.7569, 0.7175, 0.8091], ["Al", 0.9734, 0.7971, 0.7382], ["O", 0.9319, 0.3029, 0.903], ["Al", 0.1715, 0.1531, 0.678], ["O", 0.7477, 0.3653, 0.7553], ["Al", 0.2554, 0.7488, 0.6806], ["Al", 0.6864, 0.3138, 0.793], ["Al", 0.3526, 0.4196, 0.8897], ["Al", 0.5091, 0.7585, 0.7797], ["Al", 0.2575, 0.9676, 0.7253], ["O", 0.3741, 0.6018, 0.7554], ["N", 0.6514, 0.2946, 0.6611], ["O", 0.4619, 0.188, 0.8547], ["O", 0.8952, 0.3199, 0.705], ["Al", 0.6688, 0.0709, 0.8798], ["O", 0.6967, 0.8595, 0.7693], ["O", 0.8797, 0.6869, 0.9633], ["O", 0.0593, 0.9846, 0.9614], ["N", 0.3452, 0.1963, 0.662], ["Al", 0.8668, 0.8805, 0.7882], ["O", 0.3105, 0.7927, 0.9105], ["Al", 0.0741, 0.46, 0.8848], ["O", 0.3945, 0.0883, 0.7495], ["O", 0.1044, 0.2628, 0.9621], ["Al", 0.0921, 0.7594, 0.7827], ["O", 0.4965, 0.9368, 0.868], ["O", 0.6227, 0.0736, 0.7074], ["O", 0.2116, 0.4419, 0.8693], ["O", 0.8423, 0.7176, 0.6544], ["O", 0.4764, 0.6012, 0.8042], ["O", 0.334, 0.6685, 0.6569], ["O", 0.9487, 0.9289, 0.752], ["O", 0.5053, 0.3089, 0.7112], ["Al", 0.9706, 0.2411, 0.6824], ["O", 0.643, 0.1923, 0.9012], ["Hf", 0.5016, 0.1328, 0.684], ["Al", 0.3426, 0.9249, 0.937], ["O", 0.8985, 0.6524, 0.761], ["Al", 0.054, 0.0949, 0.7362], ["N", 0.1652, 0.3922, 0.807], ["O", 0.0997, 0.2195, 0.763], ["O", 0.6567, 0.8375, 0.9593], ["O", 0.7786, 0.6216, 0.8675], ["O", 0.3983, 0.4822, 0.7005], ["Al", 0.3038, 0.636, 0.9238], ["Al", 0.6788, 0.5428, 0.9004], ["Al", 0.492, 0.3501, 0.9457], ["O", 0.8161, 0.5067, 0.9109], ["Hf", 0.8028, 0.3387, 0.9322], ["O", 0.5576, 0.8852, 0.811], ["O", 0.9807, 0.1091, 0.7027], ["O", 0.145, 0.4878, 0.9217], ["N", 0.2064, 0.1028, 0.7171], ["N", 0.5102, 0.3789, 0.9057], ["Al", 0.6666, 0.9757, 0.7385], ["O", 0.6972, 0.6971, 0.9175], ["O", 0.23, 0.2893, 0.9141], ["Al", 0.2143, 0.4149, 0.7662], ["Al", 0.497, 0.2137, 0.8914], ["Al", 0.3107, 0.5003, 0.8336], ["O", 0.7583, 0.1067, 0.8473], ["O", 0.1401, 0.8238, 0.7455], ["O", 0.9556, 0.8013, 0.7012]]}, "definitions": "The barrier for holes is the channel's valence edge less the insulator's, and that for electrons is the insulator's conduction edge less the channel's. By our own rule, the glass's valence edge passes over one filled level for every 20 anions, which in oxides usually puts it 0.2 to 0.7 eV under the highest, and with nitrogen can put it further. Its conduction edge passes over up to as many empty levels that are spread over fewer than ten atoms.", "run_times": ["r²SCAN and HSE06 on the channel's crystal (4 atoms): 11 s on 16 vCPUs (Intel Xeon).", "melt, quench and vibrations of the glass with PET-MAD, 6 runs (124 atoms): 1,663 to 3,257 s each on 4 vCPUs (AMD EPYC, Intel Xeon).", "r²SCAN relaxation of the glass in the DFT code, 6 runs (124 atoms): 115 to 425 s each on 16 vCPUs (AMD EPYC, Intel Xeon).", "levels of the glass in the DFT code, once with HSE06 and twice with dielectric-dependent PBE0, 6 runs (124 atoms): 215 to 1,347 s each on 16 vCPUs (AMD EPYC, Intel Xeon).", "melt and quench of the insulator on the channel with PET-MAD, 10 runs (303 atoms): 1,576 to 2,410 s each on 16 vCPUs (AMD EPYC).", "r²SCAN relaxation of the stack in the DFT code, 10 runs (393 atoms): 357 to 1,080 s each on 16 vCPUs (AMD EPYC, Intel Xeon)."]}